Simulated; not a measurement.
{"formula": "NiTa2O6", "space_group": "P321", "property": "piezoelectric response", "method": {"name": "r²SCAN+U (U = 2.4 eV on Ni), from the Berry phases and stresses of strained cells, the Born charges and the vibrations at Γ, at 0 K, with those charges from Berry phases, and with the electronic permittivity in HSE06, in its magnetic order and averaged over that order's domains", "program": "dft", "known_error": "In our tests of r²SCAN on three crystals like wurtzite, d₃₃ was 2 to 20% from the measured one, and a soft crystal's coefficients, or those whose electrons' and atoms' parts largely cancel, can be much further off; none of those tests was on a magnet."}, "notes": ["Perturbation theory here doesn't take r²SCAN with spin, so the electronic permittivity, on which k² and g rest in part, is HSE06's. In our tests HSE06's electronic permittivity was 5% below the measured one in MnO, and 7 to 25% below PBEsol+U's in four oxides.", "The coefficients are the independent ones of one structural domain, in Voigt's notation, with x along a and y in the plane of a and b. e is for a held strain, and d for a free crystal.", "The values leave out spin–orbit coupling.", "The remaining notes are on the crystal's structure and ground state.", "In our tests on oxides of divalent Mn or Ni, the gap in r²SCAN with a U was mostly too narrow, by up to 1.8 eV.", "With spin–orbit coupling a gap in r²SCAN+U is usually too narrow, so it needn't be nearer the real one than the gap without.", "r²SCAN+U can choose the wrong magnetic order, or give one to a crystal that really has none."], "caution": "The crystal's structure or ground state is in some doubt; see the notes after the results.", "structure": {"cell": {"a": 8.646, "c": 4.571}, "sites": [["Ni", "1a", 0, 0, 0], ["Ni", "2d", "1/3", "2/3", 0.4952], ["Ta", "3e", 0.6376, 0, 0], ["Ta", "3f", 0.3034, 0, 0.5], ["O", "6g", 0.1021, 0.5427, 0.7385], ["O", "6g", 0.1103, 0.8796, 0.7643], ["O", "6g", 0.2118, 0.7793, 0.2572]], "relaxed_in": "r²SCAN+U (U = 2.4 eV on Ni)", "starting_structure": "a calculated one from the Alexandria database"}, "values": {"largest_longitudinal_e_C_per_m2": 0.06, "largest_longitudinal_d_pC_per_N": 0.3, "largest_shear_d_pC_per_N": 6.0, "size_of_hydrostatic_d_pC_per_N": 0.0, "largest_longitudinal_g_mV_m_per_N": 1.5, "largest_thickness_coupling_k2_percent": 0.0, "largest_shear_thickness_coupling_k2_percent": 0.5, "largest_clamped_film_e31f_C_per_m2": 0.87, "largest_harvesting_figure_GPa": 4.0, "e_C_per_m2": {"e11": 0.06, "e14": 0.82}, "d_pC_per_N": {"d11": 0.3, "d14": 6.0}, "elastic_constants_GPa": {"C11": 346, "C12": 150, "C13": 173, "C33": 354, "C44": 136, "C14": -0.1}}, "ground_state": {"method": "r²SCAN+U", "program": "dft", "energy_above_hull_meV_per_atom": 0, "magnetic_order": "ferrimagnetic", "kind_of_order_is_decided_in_this_method": false}, "notes_on_the_results": {"notes": ["The longitudinal e is largest in size along a, at +0.06 C/m². Of that, +0.03 comes from the electrons with the atoms held, and +0.03 from the atoms' shifts.", "A plate's most nearly longitudinal thickness vibration has a coupling k² of under 0.1%, however the plate is cut. A shear thickness vibration's k² is up to 0.5%, with the normal along (x, y, z) = (0.00, 0.84, 0.54). Its motion is along (x, y, z) = (1.00, 0.00, 0.00), with an e of 0.41 C/m² in size and a stiffness at zero field of 109 GPa. The static permittivity along that normal is 33.1.", "In a film that its substrate holds in the plane, the transverse coefficient e₃₁,f, which is the charge on its faces for a stretch in the plane, is up to 0.87 C/m² in size, with the film's normal along a. With that normal, e₃₁,f is −0.87 C/m² for a stretch along (x, y, z) = (0.00, 0.72, −0.70), against +0.76 for one across that. Of the −0.87, −0.21 comes from the electrons with the atoms held, and −0.66 from the atoms' shifts, to which the vibration at 228 cm⁻¹ (48% Ni, 27% O and 25% Ta, by kinetic energy) gives −0.50. The harvesting figure e₃₁,f²/ε is up to 4.0 GPa, with the normal along a, where the film's relative permittivity is 21.8.", "In size, the largest longitudinal d is 0.3 pC/N, along a. The largest voltage coefficient g of a plate with electrodes on its faces, which is d over the free crystal's permittivity, both along its normal, is 1.5 mV m/N, along a. The largest shear coefficient of any cut is 6.0 pC/N in size, with the field along a, and the shear in the plane normal to the field. The crystal isn't polar, so an equal pressure on all sides gives no polarisation.", "For comparison, the crystal was relaxed again and calculated wholly in PBEsol, with a U of 6.2 eV on Ni. Its volume there is 0.2% smaller. That gives a largest longitudinal e of 0.06 C/m² and d of 0.3 pC/N. That relaxation, and any run in PBEsol with phonons or Berry phases, count in this record's times, but not in its values.", "The remaining notes are on the crystal's structure and ground state.", "The magnetic order is undecided, since the lowest states are too close to rank with confidence.", "The gap depends on the order: in r²SCAN+U and on the same k-points, another state, with opposed spins and no net moment, has a gap that is 0.12 eV wider."]}, "run_times": {"this_property": ["r²SCAN+U finite-difference Γ-point phonons with their ground state (27 atoms, 36 k-points, spin-polarised): 34 min on 16 vCPUs (AMD EPYC).", "r²SCAN+U single point with Berry-phase polarisation, 60 runs (27 atoms, spin-polarised): from 85 s (45 k-points) to 2.9 min (54 k-points) on 16 vCPUs (AMD EPYC), summing to 2.2 h.", "HSE06 single point (27 atoms, 16 k-points, spin-polarised): 70 s on 16 vCPUs (AMD EPYC).", "HSE06 DFPT permittivity and Born charges with their ground state (27 atoms, 16 k-points, spin-polarised): 11 min on 32 vCPUs (AMD EPYC).", "PBEsol+U single point (27 atoms, 36 k-points, spin-polarised): 42 s on 4 vCPUs (AMD EPYC).", "PBEsol+U single point (27 atoms, 180 k-points, spin-polarised): 50 s on 16 vCPUs (AMD EPYC).", "PBEsol+U relaxation (27 atoms, 36 k-points, spin-polarised, 5 steps): 19 s on 16 vCPUs (AMD EPYC).", "PBEsol+U single point with band energies, 3 runs (27 atoms, 180 k-points, spin-polarised): from 42 s (bands at 38 k-points) to 50 s (bands at 61 k-points) on 16 vCPUs (AMD EPYC), summing to 2.3 min.", "PBEsol+U DFPT Γ-point phonons, permittivity and Born charges with their ground state (27 atoms, 36 k-points, 6×6×6 k-mesh for the field's response in a reduced basis, spin-polarised): 24 min on 32 vCPUs (AMD EPYC).", "PBEsol+U single point with Berry-phase polarisation (27 atoms, 54 k-points, spin-polarised): 4.4 min on 4 vCPUs (AMD EPYC).", "PBEsol+U single point with Berry-phase polarisation, 4 runs (27 atoms, 54 k-points, spin-polarised): 1.9 to 2.4 min each on 16 vCPUs (AMD EPYC), summing to 8.4 min.", "Together these used 66 vCPU-hours."]}}